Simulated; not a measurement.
{"formula": "HfTeS", "space_group": "P3m1", "property": "plasma frequency and Fermi velocity", "method": {"name": "r²SCAN+rVV10", "program": "The DFT code and BoltzTraP2 26.3.1", "known_error": "In our tests on 28 metals, its plasma frequencies missed the measured ones by 13% in the median and were mostly too high, most of all in the magnets Fe and FeSn, at 1.7 and 2.6 times the measured."}, "notes": ["BoltzTraP2 interpolated the bands from 806 irreducible k-points. The sums over the Fermi surface are at 300 K, without spin–orbit coupling. The plasma frequency is Drude's, unscreened. All electrons are taken to have one mean free path λ, which isn't calculated. Correlations that make electrons heavier are left out."], "caution": "Some of these results are doubtful; see the notes after them.", "structure": {"cell": {"a": 3.799, "c": 6.372}, "sites": [["Hf", "1a", 0, 0, 0], ["Te", "1b", "1/3", "2/3", 0.2933], ["S", "1c", "2/3", "1/3", 0.7976]], "relaxed_in": "r²SCAN+rVV10", "starting_structure": "a calculated one from the Materials Project"}, "values": {"plasma_frequency_eV": 0.31, "rms_fermi_velocity_1e5_m_per_s": 2.17, "resistivity_times_mean_free_path_1e-16_ohm_m2": null, "lowest_plasma_frequency_eV": 0.11, "highest_plasma_frequency_eV": 0.37, "resistivity_times_mean_free_path_along_best_axis_1e-16_ohm_m2": 921, "resistivity_times_mean_free_path_along_worst_axis_1e-16_ohm_m2": null}, "ground_state": {"method": "r²SCAN+rVV10", "program": "dft", "energy_above_hull_meV_per_atom": 20, "magnetic_order": "none"}, "notes_on_the_results": {"notes": ["The plasma frequency is 0.37 eV in the ab plane and 0.11 along c, with a root mean square of 0.31. On their own k-mesh, these sums have 0.021 states per eV and atom at the Fermi level.", "The resistivity times λ is 921 × 10⁻¹⁶ Ω m² in the ab plane and 5600 along c, with a harmonic mean of 1300. A product of over 999 isn't given as a value, since it is only rough, and the k-mesh's noise can make it far too low.", "A plasma frequency under 0.2 eV may be mostly the k-mesh's noise.", "In this method it has few carriers, whose number rests on a slight overlap of the bands, so these figures are only rough.", "The remaining notes are on the crystal's structure and ground state.", "The ground state's bands, in r²SCAN+rVV10, touch or overlap only slightly, and that functional can close a real gap.", "Spin–orbit coupling takes the ground state's density of states at the Fermi level from 0.04 to 0.10 per eV per atom."]}, "run_times": {"this_property": ["r²SCAN+rVV10 single point with band energies, 5 runs (3 atoms, 648 k-points): from 9 s (bands at 119 k-points) to 33 s (bands at 303 k-points) on 4 vCPUs (Intel Xeon), summing to 1.9 min.", "BoltzTraP2, band interpolation and Boltzmann transport, 3 runs (3 atoms, 3 bands): from 4 s (119 irreducible k-points) to 6 s (806 irreducible k-points) on 4 vCPUs (Intel Xeon), summing to 14 s.", "Together these used 8.6 vCPU-minutes."]}}